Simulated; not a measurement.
{"formula": "Nb2FePtSn2", "space_group": "I-42d", "property": "band gap", "method": {"name": "HSE06, without phonons or spin–orbit coupling, but for the values that name the coupling", "program": "dft", "known_error": "In our tests on eight compounds of Cr, Fe, Co or Ni without moments, HSE06's gap was always wider than the measured one, by 0.5 to 2.3 eV, about as much as it lay above plain r²SCAN's."}, "notes": ["The change that spin–orbit coupling makes to the gap is from HSE06 made self-consistent with it.", "Coordinates of k are in the reciprocal axes of the conventional cell."], "values": {"band_gap_eV": 1.09, "gap_type": "indirect", "valence_top_at": "zone-boundary point k = (0.5, 0.5, 0)", "conduction_bottom_at": "zone-boundary point k = (0, 0, 1)", "least_direct_gap_eV": 1.25, "least_direct_gap_at": "Γ", "band_gap_with_spin_orbit_eV": 1.08, "least_direct_gap_with_spin_orbit_eV": 1.23}, "structure": {"cell": {"a": 6.118, "c": 12.12}, "sites": [["Nb", "8d", 0.2327, 0.25, 0.125], ["Fe", "4a", 0, 0, 0], ["Pt", "4b", 0, 0, 0.5], ["Sn", "8d", 0.7611, 0.25, 0.125]], "relaxed_in": "r²SCAN", "starting_structure": "a calculated one from the Open Quantum Materials Database"}, "ground_state": {"method": "r²SCAN", "program": "dft", "energy_above_hull_meV_per_atom": 0, "band_gap_eV": 0.7, "band_gap_with_spin_orbit_eV": 0.68, "magnetic_order": "none"}, "run_times": {"this_property": ["HSE06 single point with band energies (12 atoms, 75 k-points, bands at 5 k-points): 71 s on 16 vCPUs (AMD EPYC).", "HSE06 single point (12 atoms, 16 k-points): 19 s on 16 vCPUs (AMD EPYC).", "HSE06+SOC single point (12 atoms, 16 k-points): 84 s on 16 vCPUs (AMD EPYC).", "Together these used 46 vCPU-minutes."]}}